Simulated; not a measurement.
{"formula": "Cu2Al2Te3S", "space_group": "C2", "property": "point defect", "of": {"defect": "Mg on Al's site"}, "method": {"name": "HSE06 supercell at one k-point, with the atoms held where r²SCAN+rVV10 left them after a search in PBEsol, and corrected for its size", "program": "VASP 6.6.1, with our DFT code for the band gap and the permittivities, and pydefect 0.10.1 for the correction", "known_error": "Only two deep acceptors' levels were checked, which were 0.06 and 0.13 eV deeper than measured."}, "notes": ["Charges from +1 to −1 were calculated, in a supercell of 48 atoms whose images lie 10.9 Å apart. There, at one mean-value k-point, away from Γ, VASP relaxed eight defect structures with PBEsol, and then, with r²SCAN+rVV10, the best at each charge that the defect held. A relaxation stops, often at its first step in the second functional, once it is predicted to gain under 4 meV more in the first or 8 meV in the second, and that gain is counted. One that runs out of steps may have up to 50 meV left. The size correction (after Kumagai and Oba) uses a static permittivity of 9.6 to 10.1 by axis.", "Only the nearest neighbours are listed, so longer bonds may be left out.", "A shallow level's depth isn't the hybrid's own, since the model takes its mass and permittivity from the study in r²SCAN.", "The remaining notes are on the crystal's structure and ground state.", "r²SCAN+rVV10 puts Cu's and Ag's filled d levels too high, so such a compound's gap is typically 0.6 to 1.1 eV too narrow, and can close."], "caution": "Some of these results are doubtful; see the notes after them.", "structure": {"cell": {"a": 12.879, "b": 5.823, "c": 5.836, "beta": 116.21}, "sites": [["Cu", "4c", 0.1137, 0, 0.8369], ["Al", "4c", 0.1178, 0.4522, 0.387], ["Te", "2a", 0, 0.7277, 0], ["Te", "4c", 0.2496, 0.7212, 0.7611], ["S", "2b", 0, 0.229, 0.5]], "relaxed_in": "r²SCAN+rVV10", "starting_structure": "a calculated one from the Open Quantum Materials Database"}, "values": {"host_band_gap_eV": 2.06, "stable_charges": [0, -1], "transition_levels": [{"charges": "0/-1", "above_valence_band_eV": 0.06, "below_conduction_band_eV": 2.0, "kind": "shallow acceptor"}]}, "ground_state": {"method": "r²SCAN+rVV10", "program": "our DFT code", "energy_above_hull_meV_per_atom": 33, "magnetic_order": "none"}, "notes_on_the_results": {"notes": ["VASP then ran HSE06 on two of the defect's structures and on the perfect cell, with the atoms held. Those are the states that were stable in r²SCAN or might become so, and the hybrid hasn't tested any other charge. The valence-band top is the perfect cell's highest level, moved by r²SCAN's step from its k-point to the true top, and the gap of 2.1 eV is HSE06's by our DFT code. These values leave out spin–orbit coupling, which narrows the ground state's gap by 0.07 eV.", "As the Fermi level rises through the gap, the defect's charge goes from 0 to −1. (0/−1) is shallow: no deeper state of its hole was found, and a hydrogen-like model with a calculated band mass of 0.42 free-electron masses binds it by roughly 0.059 eV. No positive state was found to be stable in the gap.", "Counting from the valence-band top, the study from r²SCAN+rVV10's energies, in the same gap, has (0/−1) shallow, about 0.059 eV from the valence-band top by a hydrogen-like model.", "At a charge of −1, it has 1 S at 2.41 Å and 3 Te at 2.71 to 2.74 Å, where Al had 1 S at 2.30 Å and 3 Te at 2.60 to 2.64 Å.", "In HSE06 some of the charge is in a band at a charge of 0, so that state is left out.", "These further numbers aren't settled. A state at a charge of 0 isn't counted, since some of the charge is in a band. If it is counted, then by HSE06's own states, at 0 and −1, (0/−1) lies 0.09 eV above the valence-band top. The energy of so spread a hole depends on the cell. At its one k-point, the perfect crystal's highest filled level lies 0.28 eV below the valence-band top, and the hole gains up to 0.11 eV by exchange with itself."]}, "run_times": {"this_property": ["Our DFT code, r²SCAN single point, 2 runs (8 atoms): 8 s (48 k-points) and 55 s (200 k-points) on 4 vCPUs.", "Our DFT code, r²SCAN single point with band energies, 3 runs (8 atoms): from 7 s (48 k-points, bands at 20 k-points) to 31 s (48 k-points, bands at 106 k-points) on 4 vCPUs, summing to 51 s.", "Our DFT code, HSE06 single point with band energies (8 atoms, 75 k-points, bands at 3 k-points): 91 s on 16 vCPUs (AMD EPYC).", "Our DFT code, r²SCAN DFPT Γ-point phonons, permittivity and Born charges with their ground state (8 atoms, 128 k-points, further k-points of its own for the field's response): 1.9 min on 16 vCPUs (AMD EPYC).", "pydefect, finite-size charge corrections, 8 runs: 2 to 3 s each on 4 vCPUs (AMD EPYC), summing to 17 s.", "Its runs, timed or not, include those on the perfect crystal, and the semilocal search for the defect's structures."]}}